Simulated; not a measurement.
{"step": "HCHO* → HCO* + H*", "face": "NiSi(111)", "about": "Part of a network of reactions for the thermal atomic layer deposition of NiSi on itself. The slab was cut from the crystal at rev-vdW-DF2's lattice (a = 5.156, b = 3.364, c = 5.600 Å), and is 8.2 Å thick, with its lowest 57% of atoms held and Ni and Si outermost. In rev-vdW-DF2 it had the lowest surface energy, by only 1 to 3%, of 39 endings of 9 low-index faces that aren't polar, each in its smallest cell, at chemical potentials midway between those of the film's equilibria with its two neighbouring solids. In rev-vdW-DF2's tests of this slab with Cl, CO and an adatom, a finer k-mesh than the energies' moved an energy of adsorption by up to 0.01 eV (0.8%), a wider cell (where the site was the same) by 0.009 eV (0.7%), and more held layers by 0.03 eV (2.3%), where the percentages are of those energies' mean size.", "method": "Plane-wave PAW DFT in our DFT code. rev-vdW-DF2 made the structures and vibrations, from starts that learned potentials proposed, and r²SCAN+rVV10, optB88-vdW and RPBE are single points on those structures. optB88-vdW is close kin to rev-vdW-DF2, so their agreement shows little, and RPBE has no dispersion, so it binds large fragments too weakly. A star marks what is adsorbed. Each fragment is alone in its cell on a clean face, where a film that grows is crowded and rough. Energies are electronic, with no zero-point energy unless they say so. The slab is Ni42Si48, with its lowest 51 atoms held, in a cell of 1.16 nm² by 25 Å, with a dipole correction. Its k-mesh is 2×2 shifted for structures and 3×3 shifted for energies, which are extrapolated from a Gaussian smearing of 0.2 eV. Each energy had a search for lower electronic states. rev-vdW-DF2's also tested for a magnet, and the other methods have spin only where it found one. Wavenumbers are with the slab held still, so by the reduced mass the stretch of a bond to one of its atoms is too low, by up to about half where that atom is much the lighter. Reactants and products are each at their lowest found, and apart, from runs that aren't among those timed here. Free molecules and solids were relaxed in rev-vdW-DF2 too, in cells and meshes of their own, and each method has one cutoff for them and the slab. Atoms count as bonded within 1.22 times the sum of their covalent radii plus 0.1 Å, and hollows of different stacking aren't told apart.", "search": "The learned potential PET-MAD began 18 scans and 40 guesses with the bonds half made, and refined the lowest, which it also tried at 24 other places. Another learned potential climbed from 32 copies of the lowest tops. DFT tried 2 of the lowest paths, and a lower one may exist. Moves between sites and conformers are taken to be faster than the step. One calculator jumped between all these structures, which is the likely cause of any warning on its trajectory's energy.", "known_errors": ["Against 15 barriers of small molecules on Ru, Rh, Ir and NiAl, derived from measurements (three are those of functionals that match molecular beams, one of them RPBE), the mean absolute error was 0.41 eV (46% of the mean size) in rev-vdW-DF2, 0.50 (55%) in r²SCAN+rVV10, 0.35 (39%) in optB88-vdW and 0.16 (18%) in RPBE. On average rev-vdW-DF2 put the 7 from the gas 0.56 eV (77%) too low, the 5 splittings on the surface 0.29 eV (31%) too low and the 3 recombinations 0.28 eV (22%) too high. In rev-vdW-DF2, 29 differences between them of over 0.2 eV (0.87 on average) were 58% off, and 86% had the right sign. So rev-vdW-DF2 missed our pass mark (0.2 eV and 25%, with differences under 50% off and 85% right in sign). RPBE met it. Trends between faces are barely tested. No measured case had a halogen, a precursor or a large ligand, or was on Mo or a silicide.", "A random 162 steps were searched again on PET-MAD alone, about three times as hard and from another seed. In rev-vdW-DF2 its top was over 0.1 eV lower (about 14% of a typical barrier) in 24, and that much higher in 11. Only 10 of the lower ones were converged saddles that lead to the products, and those were at most 0.5 eV lower.", "As a test of the program alone, VASP made r²SCAN+rVV10 single points on the same structures for 1099 steps of smaller fragments without spin. Its barriers differed from our DFT code's by a mean 0.004 eV (0.6% of their mean size), and by at most 0.03."], "outcome": "The top is a saddle that was converged on DFT's forces, with a negative curvature along its mode. DFT relaxations from its two sides gave the structures before and after it. Those could stop at 0.05 eV/Å, so either may be a shelf and no true minimum.", "top_above_the_reactants_eV": {"rev-vdW-DF2": 0.91, "r²SCAN+rVV10": 0.9, "optB88-vdW": 0.95, "RPBE": 1.0, "range": "0.10 eV, 11% of their mean size (0.05 eV without RPBE)"}, "top_above_the_free_molecule_eV": {"rev-vdW-DF2": -1.33, "r²SCAN+rVV10": -1.63, "optB88-vdW": -1.31, "RPBE": -0.61, "range": "1.02 eV, 84% of their mean size (0.32 eV without RPBE)", "signs": "agree"}, "reaction_energy_eV": {"rev-vdW-DF2": -0.08, "r²SCAN+rVV10": -0.21, "optB88-vdW": -0.07, "RPBE": -0.02, "range": "0.19 eV, of values near zero (0.14 eV without RPBE)", "signs": "too near zero to tell"}, "rates": {"about": "By transition-state theory, at kT/h over the highest in free energy of the top and the two sides, with no tunnelling, diffusion or count of equivalent paths. Where two fragments meet, a constant is per site, and is to be multiplied by both coverages. The adsorbate's atoms vibrate harmonically on a rigid slab, with imaginary modes and those under 50 cm⁻¹ raised to that, which understates the entropy of what is loosely bound.", "°C": [200, 300, 400], "forward": {"rev-vdW-DF2_zero_point_change_to_the_top_eV": -0.15, "rev-vdW-DF2_prefactor_over_the_top_at_300_°C_per_s": "4.0e+12", "log10_rate_constant_per_s": {"rev-vdW-DF2": [4.5, 6.0, 7.0], "r²SCAN+rVV10": [4.6, 6.1, 7.1], "optB88-vdW": [4.1, 5.6, 6.7], "RPBE": [3.5, 5.1, 6.3], "range": [1.1, 1.0, 0.8], "range_without_RPBE": [0.5, 0.5, 0.4]}}, "backward": {"rev-vdW-DF2_zero_point_change_to_the_top_eV": -0.04, "rev-vdW-DF2_prefactor_over_the_top_at_300_°C_per_s": "9.5e+12", "log10_rate_constant_per_s": {"rev-vdW-DF2": [2.8, 4.6, 5.9], "r²SCAN+rVV10": [1.6, 3.6, 5.0], "optB88-vdW": [2.6, 4.4, 5.7], "RPBE": [2.5, 4.4, 5.7], "range": [1.2, 1.0, 0.9], "range_without_RPBE": [1.2, 1.0, 0.9]}}, "from_the_gas": {"about": "Of an ideal gas that is trapped at every collision, and then either leaves or takes this step, on 15 sites a nm².", "collisions_per_site_and_s_at_10_Pa": [15000.0, 13000.0, 12000.0], "log10_chance_per_collision": {"rev-vdW-DF2": [0.0, 0.0, 0.0], "r²SCAN+rVV10": [0.0, 0.0, 0.0], "optB88-vdW": [0.0, 0.0, 0.0], "RPBE": [0.0, 0.0, -0.1], "range": [0.0, 0.0, 0.1], "range_without_RPBE": [0.0, 0.0, 0.0]}}}, "in_rev-vdW-DF2": {"apart": {"HCHO*": "C to 1 Si; O to 1 Si", "HCO*": "C to 2 Si; O to 1 Si", "H*": "H to 1 Si"}, "along_the_path": {"before": {"eV_against_the_top_on_the_structures_mesh": -0.66, "parting_C1–H3_Å": 1.11, "bonded": "C to 1 Si; O to 1 Si"}, "top": {"eV_against_the_top_on_the_structures_mesh": 0.0, "parting_C1–H3_Å": 1.72, "bonded": "C to 1 Si; H to 1 Si; O to 1 Si"}, "after": {"eV_against_the_top_on_the_structures_mesh": -0.44, "parting_C1–H3_Å": 3.46, "bonded": "C to 1 Ni and 1 Si; H to 1 Si; O to 1 Si"}}, "at_the_top": {"bonds_to_the_slab_Å": {"C1–Si(s)": [1.9], "H3–Si(s)": [1.61], "O4–Si(s)": [1.74]}, "own_bonds_Å": {"C1–H2": 1.1, "C1–O4": 1.33}, "bader_charge_e": -1.66, "bader_charges_e": {"C1": -0.01, "H2": 0.08, "H3": -0.43, "O4": -1.3}, "work_function_eV": {"clean": 4.92, "with_it": 4.74}, "largest_move_of_a_slab_atom_Å": 0.43, "wavenumbers_cm-1": "727i 202 306 408 450 599 768 846 1144 1248 1487 3000", "structure_Å": "C1 0.00 0.00 1.34; H2 -0.28 0.32 2.36; H3 1.48 0.87 1.32; O4 0.43 -1.26 1.29; Si(s) -0.71 0.68 -0.28; Si(s) 2.43 1.08 0.03; Si(s) 1.04 -1.80 -0.26"}}, "notes": ["No barrier was sought between the gas and its adsorbed state."], "run_times": ["a search for a fragment's poses with the learned potential PET-MAD (94 atoms): 354 s on 16 vCPUs (AMD EPYC).", "a search for a step's saddles with the learned potential PET-MAD (94 atoms): 1,076 s on 16 vCPUs (Intel Xeon).", "rev-vdW-DF2 search for a saddle and its ends in our DFT code, with the learned potential PET-MAD choosing the steps (94 atoms): 698 s on 16 vCPUs (AMD EPYC).", "rev-vdW-DF2 relaxation of a slab in our DFT code (90 atoms): 40 s on 16 vCPUs (AMD EPYC).", "rev-vdW-DF2 single point on a slab in our DFT code, with a search for lower electronic states, 3 runs (90 to 94 atoms): 27 to 393 s each on 16 vCPUs (AMD EPYC).", "r²SCAN+rVV10 single point on a slab in our DFT code, with a search for lower electronic states, 2 runs (90 to 94 atoms): 126 to 138 s each on 16 vCPUs (AMD EPYC).", "optB88-vdW single point on a slab in our DFT code, with a search for lower electronic states, 2 runs (90 to 94 atoms): 44 to 69 s each on 16 vCPUs (AMD EPYC).", "RPBE single point on a slab in our DFT code, with a search for lower electronic states, 2 runs (90 to 94 atoms): 29 to 70 s each on 16 vCPUs (AMD EPYC).", "searches for saddles and their ends with a learned potential, and not DFT (94 atoms): 34 s on one shared H100.", "rev-vdW-DF2 force constants of an adsorbate by finite differences in our DFT code (94 atoms): 586 s on 16 vCPUs (AMD EPYC)."]}